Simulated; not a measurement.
{"material": "Sr(111) on VB(111) (CrB structure)", "family": "metal films on borides", "design": {"metal": "Sr(111)", "substrate": "VB(111)"}, "interface": "Sr(111) on VB(111) (CrB structure)", "metal_structure": "fcc", "model": "A clean film on a clean face, at 0 K. It is strained to a common cell with at least six of its atoms to a layer, and never to a smaller one or a multiple of that, even where the two lattices match, so it usually meets the face at many different sites. The work of adhesion is the work to part them, or twice the metal's surface energy if that is less. The contact angle follows from it by the Young–Dupré equation.", "method": "r²SCAN+rVV10 with PAW at 450 eV, in the DFT code. The learned potential PET-MAD searched for the face's reconstruction and the film's placing, and DFT relaxed the lowest that it found, with the ceramic's lower half held and the film's outer layers rigid. There is no dipole correction. Each material's crystal and surface energy, and an insulator's band edges, were calculated once beforehand, and aren't among this design's timed runs.", "check_against_measurements": {"summary": "The work of adhesion was compared with published wetting, mostly read at second hand (Samsonov 1973, Passerone 2006 and 2007, and others). Nearly all is of liquid drops, whose works were divided by 0.78, the median ratio of the liquids' measured tensions to the calculated surface energies. On 18 pairs, changes were 1.21 J/m² off, against 1.36 for predicting none. All 18 were calculated to wet fully, though 13 were measured at over 90°, perhaps on oxidised faces. Each value is then twice the metal's surface energy, whatever the substrate. With one disputed pair, Cu on TiB₂, the method is no better than predicting no change. The height is unchecked. Those pairs are all on TiB₂, ZrB₂ and HfB₂, so the other borides are unchecked, as are films of Sb, Bi and compounds.", "properties": {"work of adhesion": {"bar": "missed, with an error in a change of 1.21 J/m² where at most 0.45 was allowed, and 55% of signs right where 80% were needed", "least_change_taken_as_resolved": "1.3 J/m²"}}}, "known_limit": "The work to part is the strained film's, while the metal's surface energy is the unstrained one. The contact angle, the cap on the work of adhesion and any interface energy therefore mix the two, and may be biased where the strain changes the film's area by over 5%, as it does in this cell. The size of that bias wasn't calculated.", "work_of_adhesion_J_per_m2": 0.86, "work_to_part_J_per_m2": 2.12, "work_to_part_before_sides_relax_J_per_m2": 2.27, "work_to_part_by_PET_MAD_J_per_m2": 1.86, "given_back_as_sides_relax_J_per_m2": {"film": 0.1, "ceramic": 0.05}, "contact_angle_degrees": 0, "metal_surface_energy_J_per_m2": 0.43, "ceramic_surface_energy_mean_of_both_faces_J_per_m2": 3.82, "first_layer_above_highest_ceramic_atom_angstrom": 2.3, "first_layer_to_nearest_ceramic_atom": {"Sr–B": {"least_angstrom": 2.67, "mean_angstrom": 2.88, "film_atoms": 7, "film_atoms_near_the_least": 5, "near_means_within_angstrom": 0.35}, "Sr–V": {"least_angstrom": 2.97, "mean_angstrom": 3.15, "film_atoms": 7, "film_atoms_near_the_least": 6, "near_means_within_angstrom": 0.35}}, "in_the_top_angstrom_of_a_cell_of_the_bare_face": "2 B and 2 V", "area_angstrom2": 104.9, "film_principal_strains": [-0.0139, -0.0463], "angle_as_laid_between_film_shortest_in_plane_bond_and_face_shortest_repeat_degrees": 0.0, "k_mesh": [6, 1, 1], "crystals": ["VB is indexed in Cmcm, with a = 3.025 Å, b = 7.993 Å, c = 2.954 Å, as DFT relaxed it. It started from the Crystallography Open Database's entry 2107291, which PET-MAD relaxed first."], "structure_relaxed_by_PET_MAD": {"cell_angstrom": [[1.071, 4.091, 0.0], [-23.499, 8.181, 0.0], [0.0, 0.0, 32.994]], "elements": ["B", "B", "B", "B", "B", "B", "V", "V", "V", "V", "V", "V", "V", "V", "V", "V", "V", "V", "B", "B", "B", "B", "B", "B", "B", "B", "B", "B", "B", "B", "V", "V", "V", "V", "V", "V", "V", "V", "V", "V", "V", "V", "B", "B", "B", "B", "B", "B", "B", "B", "B", "B", "B", "B", "V", "V", "V", "V", "V", "V", "V", "V", "V", "V", "V", "V", "B", "B", "B", "B", "B", "B", "B", "B", "B", "B", "B", "B", "V", "V", "V", "V", "V", "V", "V", "V", "V", "V", "V", "V", "B", "B", "B", "B", "B", "B", "B", "B", "B", "B", "B", "B", "V", "V", "V", "V", "V", "V", "V", "V", "V", "V", "V", "V", "B", "B", "B", "B", "B", "B", "Sr", "Sr", "Sr", "Sr", "Sr", "Sr", "Sr", "Sr", "Sr", "Sr", "Sr", "Sr", "Sr", "Sr", "Sr", "Sr", "Sr", "Sr", "Sr", "Sr", "Sr", "Sr", "Sr", "Sr", "Sr", "Sr", "Sr", "Sr"], "positions_angstrom": [[-3.172, 3.619, 5.5], [-7.445, 3.619, 5.5], [-10.648, 7.709, 5.5], [-14.921, 7.709, 5.5], [-19.195, 7.709, 5.5], [-22.397, 11.8, 5.5], [-0.024, 1.686, 5.672], [-4.297, 1.686, 5.672], [-7.5, 5.777, 5.672], [-11.773, 5.777, 5.672], [-16.046, 5.777, 5.672], [-19.249, 9.867, 5.672], [-1.021, 4.152, 6.098], [-5.295, 4.152, 6.098], [-9.568, 4.152, 6.098], [-12.771, 8.243, 6.098], [-17.044, 8.243, 6.098], [-21.317, 8.243, 6.098], [-2.204, 2.276, 6.079], [-6.477, 2.276, 6.079], [-9.68, 6.367, 6.079], [-13.953, 6.367, 6.079], [-18.226, 6.367, 6.079], [-21.429, 10.457, 6.079], [-3.124, 1.46, 7.49], [-6.327, 5.551, 7.49], [-10.6, 5.551, 7.49], [-14.874, 5.551, 7.49], [-18.076, 9.641, 7.49], [-22.35, 9.641, 7.49], [-3.235, 3.667, 7.68], [-7.508, 3.667, 7.68], [-10.711, 7.758, 7.68], [-14.984, 7.758, 7.68], [-19.258, 7.758, 7.68], [-22.46, 11.848, 7.68], [-1.03, 2.022, 8.067], [-5.303, 2.022, 8.067], [-8.506, 6.113, 8.067], [-12.779, 6.113, 8.067], [-17.052, 6.113, 8.067], [-20.255, 10.203, 8.067], [-1.128, 4.237, 8.267], [-5.402, 4.237, 8.267], [-9.675, 4.237, 8.267], [-12.878, 8.328, 8.267], [-17.151, 8.328, 8.267], [-21.424, 8.328, 8.267], [-2.066, 3.414, 9.541], [-6.34, 3.414, 9.541], [-9.542, 7.505, 9.541], [-13.816, 7.505, 9.541], [-18.089, 7.505, 9.541], [-21.292, 11.596, 9.541], [-3.236, 1.535, 9.714], [-6.439, 5.626, 9.714], [-10.712, 5.626, 9.714], [-14.986, 5.626, 9.714], [-18.188, 9.716, 9.714], [-22.462, 9.716, 9.714], [0.045, 3.979, 10.124], [-4.223, 3.988, 10.13], [-8.5, 3.986, 10.136], [-11.709, 8.075, 10.136], [-15.979, 8.074, 10.144], [-20.252, 8.069, 10.132], [-1.129, 2.098, 10.29], [-5.393, 2.107, 10.295], [-8.6, 6.193, 10.3], [-12.883, 6.192, 10.301], [-17.149, 6.191, 10.307], [-20.354, 10.277, 10.297], [-2.069, 1.277, 11.576], [-5.26, 5.385, 11.578], [-9.535, 5.378, 11.598], [-13.818, 5.374, 11.606], [-17.018, 9.464, 11.603], [-21.3, 9.454, 11.583], [-2.158, 3.49, 11.768], [-6.418, 3.508, 11.774], [-9.627, 7.588, 11.785], [-13.91, 7.581, 11.798], [-18.185, 7.584, 11.784], [-21.395, 11.664, 11.767], [0.036, 1.841, 12.164], [-4.223, 1.869, 12.188], [-7.426, 5.948, 12.184], [-11.701, 5.941, 12.16], [-15.981, 5.942, 12.206], [-19.196, 10.021, 12.186], [-0.071, 4.042, 12.33], [-4.325, 4.071, 12.346], [-8.605, 4.06, 12.356], [-11.818, 8.146, 12.355], [-16.09, 8.145, 12.378], [-20.379, 8.13, 12.34], [-0.979, 3.203, 13.761], [-5.208, 3.274, 13.772], [-8.409, 7.331, 13.77], [-12.698, 7.312, 13.778], [-17.004, 7.347, 13.81], [-20.23, 11.394, 13.752], [-2.155, 1.338, 13.743], [-5.326, 5.496, 13.738], [-9.602, 5.468, 13.801], [-13.894, 5.439, 13.821], [-17.107, 9.557, 13.787], [-21.392, 9.518, 13.763], [-3.122, 3.848, 14.116], [-7.382, 3.815, 14.104], [-10.6, 7.916, 14.123], [-14.9, 7.896, 14.204], [-19.221, 7.885, 14.108], [-22.423, 12.0, 14.105], [0.045, 1.883, 14.382], [-4.239, 1.938, 14.469], [-7.416, 5.972, 14.43], [-11.706, 5.966, 14.302], [-16.041, 5.99, 14.397], [-19.228, 10.06, 14.425], [-4.017, 8.546, 16.544], [-0.482, 6.37, 16.599], [-20.779, 11.304, 16.579], [-10.92, 10.832, 16.768], [-8.12, 7.666, 16.62], [-16.826, 12.57, 16.679], [-14.425, 9.729, 17.063], [-5.355, 7.237, 20.414], [-1.305, 8.505, 20.395], [-21.847, 13.75, 20.41], [-12.143, 9.075, 20.574], [-8.24, 10.191, 20.463], [-18.916, 10.856, 20.46], [-15.002, 12.012, 20.572], [-5.809, 9.672, 23.992], [-2.911, 6.751, 23.992], [-0.013, 3.829, 23.992], [-12.676, 11.426, 23.992], [-9.778, 8.504, 23.992], [-19.543, 13.179, 23.992], [-16.645, 10.257, 23.992], [-3.52, 9.088, 27.494], [-0.622, 6.166, 27.494], [-21.223, 11.426, 27.494], [-10.387, 10.841, 27.494], [-7.489, 7.919, 27.494], [-17.254, 12.594, 27.494], [-14.356, 9.672, 27.494]]}, "structure_relaxed_by_DFT": {"cell_angstrom": [[1.071, 4.091, 0.0], [-23.499, 8.181, 0.0], [0.0, 0.0, 32.994]], "elements": ["B", "B", "B", "B", "B", "B", "V", "V", "V", "V", "V", "V", "V", "V", "V", "V", "V", "V", "B", "B", "B", "B", "B", "B", "B", "B", "B", "B", "B", "B", "V", "V", "V", "V", "V", "V", "V", "V", "V", "V", "V", "V", "B", "B", "B", "B", "B", "B", "B", "B", "B", "B", "B", "B", "V", "V", "V", "V", "V", "V", "V", "V", "V", "V", "V", "V", "B", "B", "B", "B", "B", "B", "B", "B", "B", "B", "B", "B", "V", "V", "V", "V", "V", "V", "V", "V", "V", "V", "V", "V", "B", "B", "B", "B", "B", "B", "B", "B", "B", "B", "B", "B", "V", "V", "V", "V", "V", "V", "V", "V", "V", "V", "V", "V", "B", "B", "B", "B", "B", "B", "Sr", "Sr", "Sr", "Sr", "Sr", "Sr", "Sr", "Sr", "Sr", "Sr", "Sr", "Sr", "Sr", "Sr", "Sr", "Sr", "Sr", "Sr", "Sr", "Sr", "Sr", "Sr", "Sr", "Sr", "Sr", "Sr", "Sr", "Sr"], "positions_angstrom": [[-3.172, 3.619, 5.5], [-7.445, 3.619, 5.5], [-10.648, 7.709, 5.5], [-14.921, 7.709, 5.5], [-19.195, 7.709, 5.5], [-22.397, 11.8, 5.5], [-0.024, 1.686, 5.672], [-4.297, 1.686, 5.672], [-7.5, 5.777, 5.672], [-11.773, 5.777, 5.672], [-16.046, 5.777, 5.672], [-19.249, 9.867, 5.672], [-1.021, 4.152, 6.098], [-5.295, 4.152, 6.098], [-9.568, 4.152, 6.098], [-12.771, 8.243, 6.098], [-17.044, 8.243, 6.098], [-21.317, 8.243, 6.098], [-2.204, 2.276, 6.079], [-6.477, 2.276, 6.079], [-9.68, 6.367, 6.079], [-13.953, 6.367, 6.079], [-18.226, 6.367, 6.079], [-21.429, 10.457, 6.079], [-3.124, 1.46, 7.49], [-6.327, 5.551, 7.49], [-10.6, 5.551, 7.49], [-14.874, 5.551, 7.49], [-18.076, 9.641, 7.49], [-22.35, 9.641, 7.49], [-3.235, 3.667, 7.68], [-7.508, 3.667, 7.68], [-10.711, 7.758, 7.68], [-14.984, 7.758, 7.68], [-19.258, 7.758, 7.68], [-22.46, 11.848, 7.68], [-1.03, 2.022, 8.067], [-5.303, 2.022, 8.067], [-8.506, 6.113, 8.067], [-12.779, 6.113, 8.067], [-17.052, 6.113, 8.067], [-20.255, 10.203, 8.067], [-1.128, 4.237, 8.267], [-5.402, 4.237, 8.267], [-9.675, 4.237, 8.267], [-12.878, 8.328, 8.267], [-17.151, 8.328, 8.267], [-21.424, 8.328, 8.267], [-2.066, 3.414, 9.541], [-6.34, 3.414, 9.541], [-9.542, 7.505, 9.541], [-13.816, 7.505, 9.541], [-18.089, 7.505, 9.541], [-21.292, 11.596, 9.541], [-3.236, 1.535, 9.714], [-6.439, 5.626, 9.714], [-10.712, 5.626, 9.714], [-14.986, 5.626, 9.714], [-18.188, 9.716, 9.714], [-22.462, 9.716, 9.714], [0.043, 3.986, 10.118], [-4.225, 3.992, 10.124], [-8.501, 3.991, 10.126], [-11.707, 8.081, 10.13], [-15.978, 8.079, 10.134], [-20.252, 8.075, 10.123], [-1.128, 2.103, 10.291], [-5.395, 2.109, 10.296], [-8.6, 6.196, 10.299], [-12.881, 6.196, 10.304], [-17.15, 6.195, 10.307], [-20.354, 10.281, 10.296], [-2.063, 1.279, 11.567], [-5.256, 5.382, 11.57], [-9.534, 5.374, 11.585], [-13.813, 5.372, 11.598], [-17.016, 9.463, 11.591], [-21.294, 9.455, 11.575], [-2.154, 3.494, 11.77], [-6.418, 3.505, 11.776], [-9.628, 7.583, 11.78], [-13.907, 7.583, 11.793], [-18.185, 7.587, 11.783], [-21.393, 11.667, 11.771], [0.037, 1.85, 12.147], [-4.226, 1.872, 12.168], [-7.428, 5.956, 12.162], [-11.703, 5.945, 12.152], [-15.982, 5.95, 12.18], [-19.196, 10.028, 12.163], [-0.064, 4.049, 12.326], [-4.324, 4.069, 12.337], [-8.602, 4.06, 12.344], [-11.81, 8.146, 12.359], [-16.088, 8.15, 12.366], [-20.374, 8.134, 12.333], [-0.978, 3.211, 13.772], [-5.212, 3.271, 13.8], [-8.42, 7.331, 13.783], [-12.715, 7.315, 13.807], [-17.008, 7.345, 13.809], [-20.23, 11.392, 13.76], [-2.143, 1.344, 13.722], [-5.321, 5.483, 13.718], [-9.599, 5.451, 13.764], [-13.896, 5.44, 13.786], [-17.1, 9.551, 13.759], [-21.377, 9.514, 13.743], [-3.114, 3.848, 14.11], [-7.379, 3.828, 14.103], [-10.6, 7.911, 14.134], [-14.89, 7.917, 14.182], [-19.204, 7.892, 14.106], [-22.4, 12.009, 14.106], [0.047, 1.885, 14.357], [-4.232, 1.928, 14.431], [-7.424, 5.979, 14.377], [-11.71, 5.96, 14.309], [-16.024, 5.992, 14.375], [-19.22, 10.062, 14.392], [-4.028, 8.635, 16.612], [-0.477, 6.371, 16.627], [-20.773, 11.298, 16.593], [-10.912, 10.796, 16.855], [-8.139, 7.56, 16.652], [-16.868, 12.622, 16.718], [-14.422, 9.708, 17.074], [-5.366, 7.244, 20.387], [-1.323, 8.54, 20.32], [-21.854, 13.756, 20.317], [-12.141, 8.999, 20.507], [-8.254, 10.12, 20.398], [-18.904, 10.848, 20.347], [-14.996, 11.993, 20.508], [-5.793, 9.663, 23.956], [-2.894, 6.741, 23.956], [0.004, 3.819, 23.956], [-12.66, 11.416, 23.956], [-9.761, 8.494, 23.956], [-19.526, 13.169, 23.956], [-16.628, 10.247, 23.956], [-3.504, 9.079, 27.458], [-0.606, 6.157, 27.458], [-21.206, 11.416, 27.458], [-10.371, 10.832, 27.458], [-7.472, 7.91, 27.458], [-17.237, 12.585, 27.458], [-14.339, 9.663, 27.458]]}, "work_of_adhesion_is_capped": "The calculated work to part is larger than the metal's own work of cohesion, so the work of adhesion is the latter. The work to part is the interface's, and a margin of under about 0.1 J/m² doesn't settle which would break first.", "run_times": ["search of a film's placings with PET-MAD (148 atoms): 163 s on 16 vCPUs (Intel Xeon).", "r²SCAN+rVV10 relaxation of a slab, 5 runs (28 to 148 atoms): 37 to 245 s each on 16 vCPUs (Intel Xeon)."]}